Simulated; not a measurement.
{"formula": "YZrNi8B2", "space_group": "P6/mmm", "property": "orbital make-up of the electronic states", "method": {"name": "r²SCAN, with Löwdin's projections of the states", "program": "our DFT code", "known_error": "In our tests on 61 crystals, our DFT code and VASP agreed within 0.05 eV on a centre and 1 point on a share nine times in ten, but another choice of orbitals often changes a share by 10 to 60% of itself, and typically moves a centre by 0.1 eV, or by 0.3 for an early metal's d and 0.7 for a metal's p."}, "notes": ["Our DFT code projects the states on free atoms' orbitals, made orthogonal by Löwdin's method, and our own script averages over energy, so counts and shares are approximate.", "A shell's centre is the mean energy of the middle 80% of its filled states, over all its element's atoms, and its marks are the means around their 10% and 90% points. Its count includes its share of the bonds, so a formally empty shell has one too.", "Energies are from the Fermi level, and states are counted down to −12 eV, or −17 for Y 4d, Zr 4d and B 2p. A shell may have gaps between its marks, so its centre is a mean and needn't be a level. Weight in a distant band can pull a mark far out, and the centre too.", "Densities of states are of both spins, and are converged to about 5%, except beside narrow peaks and in dips. Those at the Fermi level are averaged over about 0.1 eV, so beside a steep edge they take in its tail.", "The rest of the states lies in shells that aren't named, such as most elements' outer s, or in no orbital, as between the atoms. Most metals' empty p shells aren't projected on, so their neighbours' counts and shares take in part of that weight.", "The d shell of Y is wide enough to take in part of the neighbours' states, so its weight in the filled states and at the Fermi level can be too high."], "structure": {"cell": {"a": 4.873, "c": 6.899}, "sites": [["Y", "1a", 0, 0, 0], ["Zr", "1b", 0, 0, 0.5], ["Ni", "2c", "1/3", "2/3", 0], ["Ni", "6i", 0.5, 0, 0.2929], ["B", "2d", "1/3", "2/3", 0.5]], "relaxed_in": "r²SCAN", "starting_structure": "a calculated one, made by putting other elements into a structure from the Materials Project or the Crystallography Open Database and relaxing it with the learned potential PET-OMat"}, "values": {"filled_shells": {"Y 4d": {"electrons_per_atom": 2.3, "centre_eV": -2.7, "lower_mark_eV": -4.9, "upper_mark_eV": -0.6}, "Zr 4d": {"electrons_per_atom": 3.0, "centre_eV": -3.2, "lower_mark_eV": -7.1, "upper_mark_eV": -0.7}, "Ni 3d": {"electrons_per_atom": 8.8, "centre_eV": -2.31, "lower_mark_eV": -4.2, "upper_mark_eV": -0.7}, "B 2p": {"electrons_per_atom": 2.7, "centre_eV": -4.82, "lower_mark_eV": -7.2, "upper_mark_eV": -1.5}}, "states_at_the_fermi_level_per_eV_per_atom": 0.5, "mean_states_per_eV_per_atom_in_ranges_from_the_fermi_level": {"−1.5 to 0 eV": 1.21, "−0.3 to 0 eV": 0.45, "0 to 0.3 eV": 0.56, "0 to 1.5 eV": 0.64}, "shares_at_the_fermi_level_percent": {"Ni 3d": 62, "Zr 4d": 11, "B 2p": 9, "Y 4d": 5, "the rest": 13}, "states_at_the_fermi_level_per_eV_per_atom_of_its_element": {"Y 4d": 0.28, "Zr 4d": 0.67, "Ni 3d": 0.47, "B 2p": 0.27}}, "ground_state": {"method": "r²SCAN", "program": "our DFT code", "energy_above_hull_meV_per_atom": 17, "magnetic_order": "none"}, "notes_on_the_results": {"notes": ["Within 1.5 eV of the Fermi level the density of states, per eV and atom and averaged over about 0.1 eV, is highest (1.96) at −0.65 eV. It stays above half of that from −1.08 to −0.43 eV. Within 1.5 eV of the Fermi level it is lowest (0.39) at the upper end of that range."]}, "run_times": {"this_property": ["Our DFT code, r²SCAN single point with density of states (12 atoms, 405 k-points, 2,560-point k-mesh for the density of states): 17 s on 16 vCPUs (AMD EPYC)."]}}